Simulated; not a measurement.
{"formula": "CrTaO4", "space_group": "Pbcn", "property": "relaxed structure and formation energy", "method": {"name": "r²SCAN+U (U = 1 eV on Cr)", "program": "dft", "known_error": "On oxides and halides with a U in our tests, it missed measured formation enthalpies by 0.03 eV per atom and volumes by 1% on average. Its competing phases and elements may have used any of our builds. Put on one zero, their energies agreed within 0.13 meV per atom in nine of ten, but about one magnetic run in fifty ended in another state."}, "notes": ["A learned potential took the relaxation's first steps, and DFT finished it. No distortion of lower symmetry was looked for, except any that an order of spins or orbitals brings, so the crystal may be unstable against one.", "The values with spin–orbit coupling rest on a further run, with no atom moved and the spins started along c. All the others leave it out.", "The hull is built from a list of measured and predicted phases of these elements, in the same method. Most of those were relaxed by a learned potential and then loosely by DFT, which in a few left the potential's cell as it was.", "The energies of the metals with a U, and of O₂, F₂ and Cl₂, each have a shift that is fitted to measured formation enthalpies.", "A label such as O1 counts that element's sites, in the structure's order.", "The formation energy is relative to Cr's fitted energy, bcc Ta and O₂'s fitted energy.", "Its gap is called direct or indirect in the zone of the magnetic cell, which is twice as large as the crystal's primitive cell and folds its bands.", "In our tests on oxides, the gap in r²SCAN with a U missed measured ones by 0.5 eV on average, and was about as often too wide as too narrow.", "r²SCAN+U can choose the wrong magnetic order, or give one to a crystal that really has none."], "structure": {"cell": {"a": 4.427, "b": 11.788, "c": 4.963}, "sites": [["Cr", "4c", 0, 0.1782, 0.25], ["Ta", "4c", 0, 0.4233, 0.25], ["O", "8d", 0.2355, 0.3088, 0.0805], ["O", "8d", 0.2428, 0.4436, 0.5828]], "relaxed_in": "r²SCAN+U (U = 1 eV on Cr)", "before_relaxation": {"source": "a calculated one from the Materials Project", "space_group": "Pbcn", "cell": {"a": 4.501, "b": 11.951, "c": 5.03}, "sites": [["Cr", "4c", 0, 0.178, 0.25], ["Ta", "4c", 0, 0.4243, 0.25], ["O", "8d", 0.2332, 0.3098, 0.081], ["O", "8d", 0.2413, 0.4441, 0.5818]]}}, "values": {"formation_energy_eV_per_atom": -2.791, "energy_above_hull_meV_per_atom": 83, "band_gap_eV": 2.61, "gap_is_direct": false, "least_direct_gap_eV": 2.69, "density_g_per_cm3": 7.62, "volume_Å3_per_atom": 10.79, "magnetic_order": "antiferromagnetic", "kind_of_order_is_decided_in_this_method": true, "net_moment_μB_per_formula_unit": 0.0, "formation_energy_with_spin_orbit_eV_per_atom": -2.789, "band_gap_with_spin_orbit_eV": 2.6, "dimensions_of_bonding": 3, "is_polar": false, "nearest_neighbours_Å": {"Ta–O": 1.9, "Cr–O": 2.01}, "neighbours": {"Cr": "6 O (2 at 2.01, 2 at 2.02 and 2 at 2.04 Å) [CrO₆ octahedron, angles 82 to 95°]", "Ta": "6 O (2 at 1.90, 2 at 1.99 and 2 at 2.08 Å) [TaO₆ octahedron, angles 82 to 99°]", "O1": "1 Ta at 1.90 Å and 2 Cr at 2.02 and 2.04 Å", "O2": "2 Ta at 1.99 and 2.08 Å and 1 Cr at 2.01 Å"}, "shortest_distances_of_other_pairs_Å": {"Cr–Ta": 2.89, "Ta–Ta": 3.07, "Cr–Cr": 3.73}, "lowest_mixture_of_other_formulas": [{"formula": "Ta2O5", "space_group": "C2/c", "share_of_atoms": 0.583, "formation_energy_eV_per_atom": -3.196, "structure_is_by_analogy": true}, {"formula": "Cr2O3", "space_group": "R-3c", "share_of_atoms": 0.417, "formation_energy_eV_per_atom": -2.375, "structure_is_from": "the Materials Project"}], "energy_above_that_mixture_meV_per_atom": 62}, "measured": ["Measured on CrTaO4 (alloy, P42/mnm): band gap 2.82 eV (UV-vis diffuse reflectance)."], "notes_on_the_results": {"notes": ["Through its 6 O, Cr shares an edge with 1 Ta, and corners with 4 Cr (Cr–O–Cr 133°) and 6 Ta. Through its 6 O, Ta shares edges with 1 Cr and 2 Ta, and corners with 6 Cr.", "The crystal lies 83 meV per atom above another structure of this formula, one from the Materials Project in space group I4_1md. That structure has a formation energy of −2.875 eV per atom and 10.9 Å³ per atom, and is listed with 12 atoms in its primitive cell. On its own mesh of k-points, that structure's gap is 2.4 eV in r²SCAN+U (a full calculation may find another magnetic order, and a gap that differs by about 1 eV).", "Occupations of the d shells' natural orbitals, out of 1 for each spin, with U = 1 eV on Cr: Cr, majority 0.98 × 3, 0.30, 0.28 and minority 0.23, 0.22, 0.09, 0.08, 0.07."]}, "run_times": {"relaxation_and_ground_state": ["The learned potential PET-OMat, first guess at the structure, which DFT may not use (24 atoms): 13 s on 4 vCPUs (AMD EPYC).", "r²SCAN+U single point, 9 runs (24 atoms): from 17 s (40 k-points, light settings) to 47 s (40 k-points, spin-polarised, light settings) on 4 vCPUs (Intel Xeon), summing to 4.4 min.", "r²SCAN+U single point, 11 runs (spin-polarised): from 13 s (48 atoms, 20 k-points, light settings) to 87 s (48 atoms, 90 k-points) on 16 vCPUs (Intel Xeon), summing to 5.9 min.", "r²SCAN+U relaxation (24 atoms, 40 k-points, spin-polarised, 6 steps): 13 s on 16 vCPUs (Intel Xeon).", "r²SCAN+U single point with band energies, 3 runs (48 atoms, spin-polarised): from 44 s (16 k-points, bands at 13 k-points) to 1.9 min (90 k-points, bands at 55 k-points) on 16 vCPUs (Intel Xeon), summing to 3.4 min.", "r²SCAN+U+SOC single point with band energies (48 atoms, 16 k-points, bands at 13 k-points): 72 s on 16 vCPUs (Intel Xeon).", "Together these used 3.2 vCPU-hours."]}}